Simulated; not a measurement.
{"film": "amorphous GeO₂", "gas": "H₂O", "method": "Plane-wave PAW DFT in VASP 6.6.1, at Γ, in fixed periodic cells with one neutral molecule or atom of the gas. The learned potential PET-MAD-S 1.6, with D3, proposed the sites and paths, and chose the optimiser's steps. Any structure here was then relaxed on r²SCAN+rVV10's own forces, with a cutoff of 400 eV and VASP's standard PAW datasets for most non-metals. Those settings also gave the vibrations, and leave multiple bonds such as N₂'s about 1% too long. Energies are single points at those structures, with more accurate datasets and a cutoff of 600 eV, in r²SCAN+rVV10, rev-vdW-DF2, PBE0-D3(BJ) and r²SCAN. The last lacks long-range dispersion, and any of them may prefer another site or path than the first's. Spin is assumed to be absent. Energies have no zero-point or thermal term, unless they say so.", "cells": "The film is modelled by 6 periodic cells, with no surface, which were chosen from 11 for a low energy and a wide gap. First the learned potential PET-MAD-S 1.6 quenched them from the melt at a median of about 60 K/ps, with springs to keep hot anions from pairing. r²SCAN, in an earlier build of our DFT code, then aged each by keeping whichever of over 100 local disturbances lowered it, and r²SCAN+rVV10 relaxed it to zero stress. This case tried 5 of them, with their atoms relaxed again in VASP.", "check_against_measurements": "This case has no verdict of its own. r²SCAN+rVV10's medians, with zero-point energy, were compared with measurements by marks that were set beforehand. For He, Ne, H₂, O₂, Ar and N₂ in plain, melt-quenched amorphous SiO₂ they're 0.07 eV from silica glass's heats of solution on average, and five bind too strongly. That passes the mark of 0.1 eV, but is 64% of their mean size, so it shows little more than that they're small. SiO₂ of ordinary density that was built by bond switching does the same.", "known_errors": "These are in r²SCAN+rVV10, with percentages of the values' mean size. A case's cells scatter by 0.12 eV (33%) on average, as a standard deviation, so a median of five is itself rough. In cells of 22 films, nearly all of light elements, eight k-points, relaxing at the final settings, or single points in a second code (our DFT code) each moved the value by at most 0.006 eV (under 2%) on average, as did eight copies of the cell with one molecule, in the learned potential. A harder search from another seed found a site more than 0.05 eV lower in 1 of 30 cells, by 0.38 eV (57% of that one).", "film_alone": {"atoms_in_a_cell": {"Ge": 36, "O": 72}, "density_g_per_cm3": 3.62, "median_gap_at_Γ_eV": {"r²SCAN+rVV10": 3.68, "rev-vdW-DF2": 3.05, "PBE0-D3(BJ)": 5.77, "r²SCAN": 3.72}}, "definitions": "A cell's energy of solution is that of moving one molecule or atom from the vacuum to the lowest site found in that cell, and is negative where it binds. The gas has to stay whole, with no new covalent bond, though it may bind to a metal's ion, and H₂O, NH₃, HF and H₂ to any cation. The potential relaxed it from dozens of starts in each cell, and r²SCAN+rVV10 from the lowest few of those. A real film also has rare sites that cells so small lack, which could hold the first of a gas more tightly. The gas's vibrations are harmonic, with the film held. One whose force constant is negative or under 0.05 eV/Å² is listed as soft, and is raised to that wherever it's used. The film's strain energy is that of its atoms as they stand, with the gas taken away, minus the relaxed film's. Two of the film's atoms count as bonded up to 0.33 Å beyond their covalent radii's sum, but not a metal to a metal, Si or Ge, nor two cations that only share an edge. A bond is listed as broken or made only if their distance also changes by more than 0.5 Å.", "cells_with_a_value": 5, "free_gas_in_r²SCAN+rVV10": {"bonds_Å": [0.964, 0.965], "wavenumbers_per_cm": [1610, 3790, 3910]}, "median_energy_of_solution_eV": {"r²SCAN+rVV10": -0.95, "rev-vdW-DF2": -0.81, "PBE0-D3(BJ)": -0.77, "r²SCAN": -0.74}, "methods_with_dispersion_agree": {"on_the_sign": true, "spread_eV": 0.18, "as_a_percent_of_r²SCAN+rVV10's": 19}, "r²SCAN+rVV10's_median_with_the_gas's_zero-point_energy_eV": -0.83, "by_cell": {"cell 1": {"energy_above_the_free_gas_eV": {"r²SCAN+rVV10": -0.93, "rev-vdW-DF2": -0.81, "PBE0-D3(BJ)": -0.74, "r²SCAN": -0.74}, "r²SCAN+rVV10": {"zero-point_energy_above_the_free_gas's_eV": 0.14, "gas's_wavenumbers_per_cm": [210, 280, 380, 530, 840, 970, 1630, 3320, 3370], "gas's_bonds_Å": [0.988, 0.989], "nearest_contacts_Å": "H···O 1.74, H···O 1.80, O···Ge 2.03, O···O 2.55, H···O 2.58, O···O 2.73", "gas's_Bader_charge": 0.06, "from_its_centre_to_the_untouched_film's_nearest_atom_Å": 2.35, "film's_largest_move_Å": "O 0.39", "film's_strain_energy_eV": 0.81, "film's_bonds_changed": "none", "gas's_atoms_from_its_centre_Å": "O 0.00 0.04 0.05; H -0.48 0.08 -0.82; H 0.55 -0.77 0.04", "film's_atoms_within_4_Å_of_that_centre": "Ge -1.20 0.03 1.68; O -2.07 1.31 0.83; O 1.13 -2.39 0.34; O -1.23 -1.77 1.62; O -1.29 -0.23 -2.40; O 0.09 0.62 2.71; Ge 0.06 -2.96 1.64; O 0.77 -2.19 -2.48; Ge 1.60 -3.07 -1.23; O -3.59 -0.58 -0.84; Ge -0.64 -1.60 -3.33; O 1.41 2.99 1.94; Ge -3.05 0.12 -2.36; O -2.58 -0.04 2.90; Ge 0.36 2.28 3.17"}}, "cell 2": {"energy_above_the_free_gas_eV": {"r²SCAN+rVV10": -1.01, "rev-vdW-DF2": -0.89, "PBE0-D3(BJ)": -0.87, "r²SCAN": -0.83}, "r²SCAN+rVV10": {"zero-point_energy_above_the_free_gas's_eV": 0.12, "gas's_wavenumbers_per_cm": [120, 240, 390, 420, 710, 840, 1610, 3140, 3770], "gas's_bonds_Å": [0.97, 0.998], "nearest_contacts_Å": "H···O 1.62, O···Ge 2.03, H···O 2.52, H···O 2.57, O···O 2.59, H···Ge 2.91", "gas's_Bader_charge": 0.08, "from_its_centre_to_the_untouched_film's_nearest_atom_Å": 2.51, "film's_largest_move_Å": "Ge 0.44", "film's_strain_energy_eV": 0.68, "film's_bonds_changed": "none", "gas's_atoms_from_its_centre_Å": "O 0.05 0.01 -0.04; H -0.90 0.15 -0.22; H 0.15 -0.38 0.87", "film's_atoms_within_4_Å_of_that_centre": "Ge 1.21 1.60 -0.54; O 0.35 -1.15 2.28; O -0.22 2.58 -0.17; O 2.32 0.98 0.71; O 1.13 0.94 -2.21; O -0.13 -3.26 -0.36; O -2.64 -2.40 0.39; Ge 1.76 -2.28 2.38; O 2.28 -2.97 0.87; O 2.15 3.13 -0.94; Ge -0.11 -0.58 3.90"}}, "cell 3": {"energy_above_the_free_gas_eV": {"r²SCAN+rVV10": -0.75, "rev-vdW-DF2": -0.6, "PBE0-D3(BJ)": -0.52, "r²SCAN": -0.55}, "r²SCAN+rVV10": {"zero-point_energy_above_the_free_gas's_eV": 0.12, "gas's_wavenumbers_per_cm": [120, 270, 390, 440, 630, 810, 1590, 3300, 3710], "gas's_bonds_Å": [0.973, 0.99], "nearest_contacts_Å": "H···O 1.75, O···Ge 2.01, H···O 2.14, H···O 2.44, O···O 2.51, H···Ge 2.73", "gas's_Bader_charge": 0.08, "from_its_centre_to_the_untouched_film's_nearest_atom_Å": 1.74, "film's_largest_move_Å": "O 0.89", "film's_strain_energy_eV": 1.08, "film's_bonds_changed": "none", "gas's_atoms_from_its_centre_Å": "O -0.02 -0.06 -0.01; H -0.26 0.49 0.76; H 0.62 0.41 -0.59", "film's_atoms_within_4_Å_of_that_centre": "Ge -0.14 -2.06 -0.12; O 0.78 -1.79 -1.63; O -0.38 -1.90 1.66; O 1.89 0.67 -1.78; O -0.54 2.60 0.63; O -1.79 -2.21 -0.75; Ge 2.00 -0.95 -2.51; Ge -1.19 3.38 -0.83; O -0.04 3.07 -2.09; O 0.57 -3.76 -0.10"}}, "cell 4": {"energy_above_the_free_gas_eV": {"r²SCAN+rVV10": -1.37, "rev-vdW-DF2": -1.21, "PBE0-D3(BJ)": -1.14, "r²SCAN": -1.16}, "r²SCAN+rVV10": {"zero-point_energy_above_the_free_gas's_eV": 0.12, "gas's_wavenumbers_per_cm": [160, 210, 350, 440, 640, 820, 1590, 3460, 3540], "gas's_bonds_Å": [0.983, 0.985], "nearest_contacts_Å": "H···O 2.04, O···Ge 2.04, H···O 2.12, H···O 2.34, H···O 2.44, O···O 2.78", "gas's_Bader_charge": 0.09, "from_its_centre_to_the_untouched_film's_nearest_atom_Å": 2.5, "film's_largest_move_Å": "Ge 0.48", "film's_strain_energy_eV": 0.68, "film's_bonds_changed": "none", "gas's_atoms_from_its_centre_Å": "O 0.00 -0.01 0.06; H -0.59 -0.40 -0.62; H 0.67 0.55 -0.39", "film's_atoms_within_4_Å_of_that_centre": "Ge 0.54 -1.50 1.35; O 0.29 -2.59 -0.01; O -0.80 -1.24 2.43; O 1.89 -0.62 2.06; O 0.74 2.21 -1.70; O -2.13 -1.47 -1.44; O 2.84 1.23 0.15; O 2.18 -1.55 -1.77; Ge 3.11 0.59 1.77; Ge -0.82 3.03 -1.85; O -1.27 3.49 -0.23; O -1.88 1.87 -2.65; O -1.62 1.30 3.13; O -3.78 0.71 -0.55; Ge -1.18 -0.24 3.81"}}, "cell 5": {"energy_above_the_free_gas_eV": {"r²SCAN+rVV10": -0.95, "rev-vdW-DF2": -0.81, "PBE0-D3(BJ)": -0.77, "r²SCAN": -0.73}, "r²SCAN+rVV10": {"zero-point_energy_above_the_free_gas's_eV": 0.12, "gas's_wavenumbers_per_cm": [160, 260, 290, 410, 590, 850, 1590, 3330, 3760], "gas's_bonds_Å": [0.971, 0.99], "nearest_contacts_Å": "H···O 1.77, O···Ge 2.16, H···O 2.30, H···O 2.54, O···O 2.78, H···O 2.82", "gas's_Bader_charge": 0.07, "from_its_centre_to_the_untouched_film's_nearest_atom_Å": 2.4, "film's_largest_move_Å": "Ge 0.33", "film's_strain_energy_eV": 0.58, "film's_bonds_changed": "none", "gas's_atoms_from_its_centre_Å": "O 0.01 0.06 0.01; H -0.83 -0.43 0.01; H 0.74 -0.56 -0.20", "film's_atoms_within_4_Å_of_that_centre": "Ge 0.45 1.25 1.76; O 1.96 0.37 1.51; O -1.08 0.55 2.33; O 2.14 -1.64 -0.37; O 0.22 2.72 0.80; O -1.00 2.20 -1.77; Ge 0.31 2.97 -0.93; O 1.80 2.22 -1.49; O -1.15 -2.34 -2.05; O 1.35 -2.33 2.25; O -3.14 0.36 -1.73; Ge 2.75 -2.03 1.26; O -1.13 0.18 -3.61; Ge -2.73 2.10 -1.81"}}}, "run_times": ["r²SCAN+rVV10 relaxation and vibrations of the free gas, in VASP (3 atoms): 507 s on 16 vCPUs (Intel Xeon).", "single points in r²SCAN+rVV10, then rev-vdW-DF2, then r²SCAN, then PBE0-D3(BJ), in VASP, 16 runs (3 to 111 atoms): 158 to 6,526 s each on 16 vCPUs (AMD EPYC, Intel Xeon).", "r²SCAN+rVV10 relaxation of the film alone, in VASP, 13 runs (108 atoms): 609 to 3,081 s each on 16 vCPUs (AMD EPYC, Intel Xeon).", "the search for sites and paths with the learned potential PET-MAD-S 1.6, 5 runs (111 atoms): 7,670 to 10,960 s each on 16 vCPUs (AMD EPYC, Intel Xeon).", "r²SCAN+rVV10 relaxation of the gas at a site, in VASP, 18 runs (111 atoms): 342 to 1,290 s each on 16 vCPUs (AMD EPYC, Intel Xeon).", "r²SCAN+rVV10 search for the saddle at a top, in VASP, 60 runs (111 atoms): 655 to 10,164 s each on 16 vCPUs (AMD EPYC, Intel Xeon).", "r²SCAN+rVV10 relaxations from both sides of the highest top, in VASP, 5 runs (111 atoms): 2,373 to 4,978 s each on 16 vCPUs (AMD EPYC, Intel Xeon).", "single points in r²SCAN+rVV10, in VASP, 10 runs (108 atoms): 459 to 1,058 s each on 16 vCPUs (AMD EPYC, Intel Xeon).", "r²SCAN+rVV10 vibrations of the gas in the held film, in VASP, 10 runs (111 atoms): 1,681 to 3,172 s each on 16 vCPUs (AMD EPYC, Intel Xeon)."]}